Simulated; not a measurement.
{"formula": "RbCl", "space_group": "Fm-3m", "property": "the thermal expansion, the Grüneisen parameter, and the volume and bulk modulus when warm", "method": {"name": "quasi-harmonic phonons, starting from the crystal as relaxed in r²SCAN+rVV10", "program": "The DFT code; the learned potential PET-OMAD; the learned potential PET-MAD; the learned potential PET-OMat", "settings": {"functional": "PBEsol", "axes": false}, "run_in": "PBEsol", "by_quantity": ["bulk modulus: PBEsol, Reuss's bound at 300 K, on the crystal relaxed again in that", "Grüneisen parameter, linear thermal expansion: PBEsol, quasi-harmonic to first order, at 300 K, on the crystal relaxed again in that", "heat capacity: PBEsol, quasi-harmonic to first order, at constant pressure, with the electrons' part, if any, at 300 K, on the crystal relaxed again in that"], "in_general": "Phonons at a few wavevectors are calculated with the crystal pulled and pushed, after relaxing it in the chosen functional. Grüneisen's relation gives the expansion, at the volume of 0 K. Further anharmonicity and magnetic disorder are left out. For 50 simple crystals at 300 K, PBEsol and r²SCAN were typically 5–10% off measurement, and one time in ten a quarter off (Adachi, 2009; Corruccini and Gniewek, 1961; others). The DFT code gives the forces and stresses. Our own scripts take the compliance and the phonons by finite differences, and sum over the modes. Learned potentials, on structures that they relaxed, usually guide the choice of wavevectors and swelling.", "caveats": ["Learned potentials only chose its wavevectors and screened its stability.", "Here the full approximation takes each frequency as a straight line in the strain. In our test on seven cubic crystals, a fifth to a third of its rise over the first-order value came from that simplification.", "This first-order formula was chosen here over the full quasi-harmonic one because it matched measured expansions better, and this crystal may have been among those compared."]}, "caution": "Some of these results are doubtful; see the notes after them.", "values": {"mean_linear_thermal_expansion_at_300_K_by_PBEsol_in_10⁻⁶/K": 38.8, "mean_linear_thermal_expansion_from_300_to_1000_K_by_PBEsol_in_10⁻⁶/K": null, "mean_Grüneisen_parameter_at_300_K_by_PBEsol": 1.61, "thermal_pressure_coefficient_at_300_K_by_PBEsol_in_MPa/K": 1.85, "Reuss_bulk_modulus_at_300_K_by_PBEsol_in_GPa": "13.9 (and 16.5 at 0 K without vibrations)", "heat_capacity_at_constant_pressure_at_300_K_by_PBEsol_in_J/(K·mol_of_atoms)": 25.9, "volume_at_300_K_with_vibrations_by_PBEsol_in_Å³_per_atom": "36.31 (and 35.02 without them)", "mean_linear_thermal_expansion_at_300_K_in_the_full_quasi-harmonic_approximation_by_PBEsol_in_10⁻⁶/K": null, "share_of_the_positive_part_of_the_expansion_at_300_K_that_modes_with_a_negative_Grüneisen_parameter_cancel_by_PBEsol_in_%": 4}, "structure": {"cell": {"a": 6.547}, "sites": [["Rb", "4a", 0, 0, 0], ["Cl", "4b", 0.5, 0.5, 0.5]], "relaxed_in": "r²SCAN+rVV10", "starting_structure": "a measured one from the Crystallography Open Database"}, "notes_on_the_results": {"notes": ["Thermal expansion, quasi-harmonic to first order, in the DFT code with PBEsol, after relaxing the crystal again in that method, to 35.02 Å³ per atom. The phonons are frozen waves at 12 special wavevectors, in supercells of up to 12 atoms, with the crystal pulled and pushed by up to 0.8%. As a check, a set that samples the zone more coarsely (5 special wavevectors, in supercells of up to 8 atoms) gives a mean coefficient of 38.4 × 10⁻⁶/K and a mean Grüneisen parameter of 1.59. Both sets were chosen by the learned potentials PET-OMAD and PET-MAD, which give 39.0 and 32.3 × 10⁻⁶/K for the mean coefficient, on structures that the potentials relaxed and DFT didn't.", "At 300 K the mean linear coefficient is 38.8 × 10⁻⁶/K. The mean coefficient is 33.2 at 100 K, 37.9 at 200 K and 39.2 at 400 K. By 500 K its mean length has changed by over 1.7%, beyond which this first-order theory isn't trusted. At face value, and if the crystal stays solid, it gives 39.3 at 500 K, 39.5 at 700 K, 39.5 at 1000 K, 39.6 at 1300 K and an average of 39.4 from 300 to 1000 K, which isn't counted as a result. The modes and the stiffness are kept as at 0 K, so a real crystal's coefficient usually rises further when hot.", "At 300 K the coefficient is the mean Grüneisen parameter, 1.61, times the heat capacity, 1.15 J/(K cm³), over three times the bulk modulus, 15.9 GPa by Reuss's bound, all at the volume that zero-point motion gives at 0 K. The first two multiply to the thermal pressure coefficient, by which the pressure rises at fixed volume: 1.85 MPa/K. The full quasi-harmonic approximation, which lets the crystal soften as it swells, gives 53.8 × 10⁻⁶/K, which differs by over 15%, and so isn't counted as a result. In our test on alkali halides it was, in PBEsol, 30 to 60% above measurement, and in r²SCAN 10 to 25%, while the first-order value was within 10% in both. Here the full approximation takes each frequency as a straight line in the strain. In our test on seven cubic crystals, a fifth to a third of its rise over the first-order value came from that simplification.", "The lowest third of the modes, at 52 cm⁻¹ on average and with 84% of their kinetic energy on Rb, have a Grüneisen parameter of 0.93, and add 7.6 × 10⁻⁶/K to the mean coefficient. For the middle third (93 cm⁻¹, 50% on Cl) those are 1.85 and 14.9, and for the highest (124 cm⁻¹, 84% on Cl) 2.07 and 16.4. In the coarser set of wavevectors the parameters differ from these by up to 0.14, and the frequencies by up to 2%. Modes with a negative Grüneisen parameter cancel 4% of what the rest adds. In the coarser set that share is 5%.", "Zero-point motion changes the static crystal's volume by +0.84%, and warming to 300 K by a further +2.82%, which makes 36.31 Å³ per atom. That takes the bulk modulus from the static crystal's 16.5 GPa to 13.9. The heat capacity at 300 K is 24.5 J/(K·mol of atoms) at constant volume, and 25.9 at constant pressure.", "The calculated modes' frequencies follow, in cm⁻¹ at the volume of 0 K, with each one's Grüneisen parameter under an even pressure in brackets. At q = (1/6, 1/6, 1/6), which stands for 3.7% of the zone: 2 × 30 (2.28), 41 (1.35), 2 × 109 (2.57), 163 (1.27). At L, which stands for 1.9% of the zone: 2 × 63 (2.44), 98 (1.30), 2 × 102 (2.37), 139 (1.29). At q = (1/3, 0, 0), which stands for 3.7% of the zone: 2 × 21 (−1.11), 57 (2.64), 2 × 112 (2.63), 154 (1.17). At q = (1/2, 1/6, 1/6), which stands for 11.1% of the zone: 39 (0.74), 46 (0.94), 77 (2.19), 108 (2.45), 111 (2.60), 144 (1.26). At q = (2/3, 1/3, 1/3), which stands for 14.8% of the zone: 58 (1.82), 65 (1.89), 87 (0.94), 106 (2.50), 108 (2.50), 134 (1.46). At q = (1/2, 1/2, 1/6), which stands for 11.1% of the zone: 54 (0.58), 63 (2.49), 87 (1.59), 102 (2.35), 111 (2.53), 137 (1.33). At q = (1/3, 1/3, 0), which stands for 7.4% of the zone: 33 (−0.83), 51 (2.76), 66 (1.87), 105 (2.43), 113 (2.63), 152 (1.23). At q = (5/6, 1/6, 1/6), which stands for 11.1% of the zone: 47 (0.17), 56 (0.36), 76 (0.54), 112 (2.63), 115 (2.53), 123 (1.98). At X, which stands for 1.9% of the zone: 2 × 41 (−1.17), 75 (0.04), 2 × 114 (2.66), 121 (2.27). At q = (2/3, 1/3, 0), which stands for 14.8% of the zone: 47 (−0.70), 60 (1.93), 81 (1.46), 107 (2.50), 115 (2.61), 130 (1.44). At q = (5/6, 1/2, 1/6), which stands for 11.1% of the zone: 61 (1.01), 63 (0.45), 80 (1.19), 108 (2.39), 114 (2.53), 125 (1.84). At q = (1, 1/3, 0), which stands for 7.4% of the zone: 53 (−0.66), 65 (1.53), 69 (−0.16), 114 (2.17), 116 (2.60), 119 (2.40). Here q is in the reciprocal axes of the conventional cell.", "In DFT the crystal is stable at the wavevectors that were calculated, near the volume that zero-point motion gives it, and hasn't been tested elsewhere. It is stable throughout the zone in the learned potentials PET-OMAD, PET-MAD and PET-OMat, on structures that the potentials relaxed and DFT didn't. Left out are defects, melting and other changes of phase, and any anharmonicity beyond the modes' shift with strain."], "on_the_method": {"caveats": ["The full quasi-harmonic approximation, which lets the crystal soften as it swells and here, as a simplification, takes each frequency as a straight line in the strain, gives 53.8 × 10⁻⁶/K, which differs by over 15%, and so isn't counted as a result. In our test on alkali halides it was, in PBEsol, 30 to 60% above measurement, and in r²SCAN 10 to 25%, while the first-order value was within 10% in both."]}}, "run_times": {"this_calculation": ["PBEsol single point, 57 runs: from 1 s (2 atoms, 5×5×5 k-mesh) to 19 s (12 atoms, 30 k-points, 534 eV cutoff) on 4 vCPUs (Intel Xeon), summing to 7.1 min.", "PBEsol relaxation, 2 runs (2 atoms): 2 s (5×5×5 k-mesh, 4 steps) and 2 s (8×8×8 k-mesh, 2 steps) on 4 vCPUs (Intel Xeon).", "The learned potential PET-OMAD, relaxation, and quasi-harmonic phonons in supercells (2-atom unit cell): 32 s on 4 vCPUs (AMD EPYC).", "The learned potential PET-MAD, relaxation, and quasi-harmonic phonons in supercells (2-atom unit cell): 36 s on 4 vCPUs (AMD EPYC).", "The learned potential PET-OMat, relaxation, and quasi-harmonic phonons in supercells (2-atom unit cell): 32 s on 4 vCPUs (AMD EPYC).", "Together these used 35 vCPU-minutes."]}}